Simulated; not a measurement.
{"formula": "C20H16N2O2", "space_group": "P-1", "property": "effective masses", "method": {"name": "r²SCAN+rVV10 without spin–orbit coupling or phonons, as the bare bands' conductivity masses, averaged over each edge's carriers at 300 K", "program": "The DFT code and BoltzTraP2 26.3.1", "known_error": "We have no test on crystals of molecules or on bands as narrow as its electrons', whose masses depend strongly on the functional, and whose real carriers often hop as small polarons."}, "notes": ["A carrier's mass is the harmonic mean over directions.", "The distance to the next band is the least at one k-point, among the states within 0.1 eV of the edge.", "Values are capped at 50 mₑ. A heavier mass is only rough, and the interpolation's noise can make it far too light.", "Coordinates of k are in the reciprocal axes of the conventional cell.", "The remaining notes are on the crystal's structure and ground state.", "In a crystal of molecules, the gap in r²SCAN+rVV10 was typically 35 to 45% narrower than by G₀W₀ in our tests."], "values": {"electron_mass_mₑ": 4.2, "electron_masses_by_direction_mₑ": {"at 6° from [1−11]": 2.0, "at 17° from the normal to the bc plane": 7.3, "at 8° from [011]": 13}, "electron_density_of_states_mass_mₑ": 4.3, "effective_density_of_conduction_states_at_300_K_per_cm3": 2.2e+20, "conduction_bottom_at": "Γ", "distance_to_the_next_conduction_band_eV": 1.18, "hole_mass_mₑ": 2.4, "hole_masses_by_direction_mₑ": {"at 28° from a": 0.95, "at 12° from [11−1]": 5.8, "at 6° from [1−1−1]": "over 50"}, "hole_density_of_states_mass_mₑ": 4.2, "effective_density_of_valence_states_at_300_K_per_cm3": 2.1e+20, "valence_top_at": "zone-boundary point k = (0.5, −0.5, 0)", "distance_to_the_next_valence_band_eV": 0.24}, "structure": {"cell": {"a": 4.527, "b": 9.253, "c": 9.782, "alpha": 68, "beta": 77.09, "gamma": 85.23}, "sites": [["C", "2i", 0.0271, 0.2313, 0.2435], ["C", "2i", 0.0671, 0.2518, 0.3732], ["C", "2i", 0.0835, 0.6274, 0.5866], ["C", "2i", 0.1143, 0.8189, 0.995], ["C", "2i", 0.167, 0.6696, 0.8417], ["C", "2i", 0.2291, 0.8319, 0.1169], ["C", "2i", 0.2593, 0.1513, 0.4703], ["C", "2i", 0.2668, 0.5252, 0.6768], ["C", "2i", 0.31, 0.8583, 0.2145], ["C", "2i", 0.3099, 0.5455, 0.8041], ["H", "2i", 0.0552, 0.6151, 0.4844], ["H", "2i", 0.1343, 0.1885, 0.9744], ["H", "2i", 0.1441, 0.1365, 0.215], ["H", "2i", 0.1764, 0.924, 0.8937], ["H", "2i", 0.2665, 0.176, 0.5704], ["H", "2i", 0.3817, 0.4302, 0.6468], ["H", "2i", 0.3729, 0.8877, 0.3004], ["H", "2i", 0.4587, 0.47, 0.8737], ["O", "2i", 0.2382, 0.6853, 0.9636], ["N", "2i", 0.4169, 0.0381, 0.445]], "relaxed_in": "r²SCAN+rVV10", "starting_structure": "a measured one from the Crystallography Open Database"}, "ground_state": {"method": "r²SCAN+rVV10", "program": "dft", "energy_above_hull_meV_per_atom": 360, "magnetic_order": "none"}, "notes_on_the_results": {"notes": ["Holes, whose edge lies at the zone-boundary point k = (0.5, −0.5, 0): 0.95 mₑ at 28° from a, 5.77 at 12° from [11−1] and 70 at 6° from [1−1−1], with a harmonic mean of 2.42. Their density-of-states mass, with all bands and valleys, is 4.18 mₑ. At the edge's own wavevector, the next band lies 0.52 eV lower. Among the states within 0.1 eV of the edge, that vertical distance falls to about 0.24 eV."]}, "run_times": {"this_property": ["r²SCAN+rVV10 single point with band energies, 5 runs (40 atoms, 30 k-points): from 11 s (bands at 82 k-points) to 22 s (bands at 309 k-points) on 16 vCPUs (AMD EPYC), summing to 85 s.", "BoltzTraP2, band interpolation and Boltzmann transport (40 atoms, 3 bands, 620 irreducible k-points): 6 s on 4 vCPUs (Intel Xeon).", "Together these used 23 vCPU-minutes."]}}